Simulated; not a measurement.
{"formula": "ZrSb4O12", "space_group": "I4/mmm", "property": "band gap under pressure", "method": {"name": "r²SCAN, from cells of slightly less and more volume with the shape and atoms relaxed, at 0 K", "program": "dft", "known_error": "In our tests of r²SCAN on nine mostly stiff crystals without moments, the gap's dE/d ln V was on average 1.0 eV from the measured one and its dE/dP 7 meV per GPa, though a soft crystal's error per GPa can be many times that."}, "notes": ["The slopes leave out spin–orbit coupling, which can change them.", "The remaining notes are on the crystal's structure and ground state.", "The gap in r²SCAN is typically 20 to 30% too narrow, by our tests."], "structure": {"cell": {"a": 7.705, "c": 7.358}, "sites": [["Zr", "2a", 0, 0, 0], ["Sb", "8f", 0.25, 0.25, 0.25], ["O", "8h", 0.3035, 0.3035, 0], ["O", "16n", 0, 0.2344, 0.1803]], "relaxed_in": "r²SCAN", "starting_structure": "a calculated one from the Alexandria database"}, "values": {"gap_slope_with_pressure_meV_per_GPa": 57.5, "gap_slope_with_log_volume_eV": -9.38, "least_direct_gap_slope_with_log_volume_eV": -10.1, "hydrostatic_bulk_modulus_GPa": 163}, "ground_state": {"method": "r²SCAN", "program": "dft", "energy_above_hull_meV_per_atom": 74, "band_gap_eV": 2.01, "band_gap_with_spin_orbit_eV": 2.01, "magnetic_order": "none"}, "notes_on_the_results": {"notes": ["With 2% less and more volume (steps of 0.02 in ln V), and the shape and atoms relaxed, the pressure changes by +3.40 and −3.13 GPa, which is a bulk modulus of 163 GPa. Each 1% of volume changes a by 0.34% and c by 0.31%.", "The r²SCAN gap changes by +189 meV when squeezed and by −186 meV when stretched, so dE/d ln V is −9.38 eV and dE/dP is 57.5 meV per GPa.", "The least direct gap changes by +204 meV when squeezed and by −199 meV when stretched, so its dE/d ln V is −10.08 eV and its dE/dP is 61.7 meV per GPa."]}, "run_times": {"this_property": ["r²SCAN relaxation in a fixed cell, 5 runs (17 atoms, 192 k-points): from 7 s (1 step) to 12 s (4 steps) on 16 vCPUs (AMD EPYC), summing to 49 s.", "r²SCAN single point with band energies, 3 runs (17 atoms, 45 k-points, bands at 39 k-points): 11 to 16 s each on 4 vCPUs (AMD EPYC), summing to 42 s.", "Together these used 16 vCPU-minutes."]}}